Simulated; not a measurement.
{"formula": "Nd3NbO7", "space_group": "Pnma", "property": "Bader charges", "method": {"name": "r²SCAN, with Bader's analysis of the density", "program": "our DFT code", "known_error": "In our tests on ten compounds of lanthanides with 4f in the core, our DFT code's charge on the lanthanide was 0.03 to 0.08 e higher than VASP's, and no other element's differed by more."}, "notes": ["Sites are numbered by element in the order of the structure's list, and are given only where an element's atoms differ by 0.05 e or more.", "A Bader charge is not an oxidation state: in a salt it's usually smaller, and in an alloy it also counts how the atoms share the space.", "Our own script averages the atoms' charges, and gives any maximum of the density on a bond between two like atoms of a non-metal or metalloid to those atoms.", "The remaining notes are on the crystal's structure and ground state.", "Nd is calculated as trivalent, with its 4f electrons held in the core, so their moment and levels are left out. Its PAW file is pslibrary's, regenerated with an added f projector that was set by agreement with VASP.", "The gap in r²SCAN is usually too narrow, but the 4f levels that are left out, above all Pr's and Tb's, can really lie inside a wide gap, and make the real one narrower still."], "structure": {"cell": {"a": 7.61, "b": 10.947, "c": 7.678}, "sites": [["Nd", "4c", 0.0125, 0.25, 0.2069], ["Nd", "8d", 0.2497, 0.5246, 0.046], ["Nb", "4c", 0.0038, 0.25, 0.7468], ["O", "4c", 0.2465, 0.25, 0.671], ["O", "8d", 0.0365, 0.1275, 0.9474], ["O", "8d", 0.0435, 0.615, 0.4064], ["O", "8d", 0.2438, 0.6176, 0.7723]], "relaxed_in": "r²SCAN", "starting_structure": "a calculated one from the Materials Project"}, "values": {"mean_charges_e": {"Nd": 2.21, "Nb": 2.86, "O": -1.36}, "charges_of_unlike_sites_e": {"O1": -1.31, "O2": -1.36, "O3": -1.31, "O4": -1.43}, "mean_basin_volumes_Å3": {"Nd": 16.7, "Nb": 8.9, "O": 14.4}}, "ground_state": {"method": "r²SCAN", "program": "our DFT code", "energy_above_hull_meV_per_atom": 0, "magnetic_order_without_4f_moments": "none"}, "run_times": {"this_property": ["Our DFT code, r²SCAN single point with Bader charges (44 atoms, 72 k-points): 38 s on 16 vCPUs (AMD EPYC)."]}}